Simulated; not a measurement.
{"formula": "CeRhAs", "space_group": "Pnma", "property": "relaxed structure and ground state", "method": {"name": "rVV10", "program": "VASP 6.6.1", "in_general": "The crystal is relaxed with density functional theory in VASP, a plane-wave PAW code, using rVV10, a nonlocal van der Waals functional, with spin. DFT starts from a learned potential's guess (PET-MAD or PET-OMat) where that lies near the starting structure, and from the starting structure too where the guess goes far. A few collinear magnetic orders are tried wherever a moment survives, and the relaxation keeps the starting symmetry unless such an order lowers it. All this is at 0 K, for perfectly ordered crystals, without zero-point energy, spin–orbit coupling or a Hubbard U. VASP gives the energies, forces and stresses, and our own optimiser moves the atoms and the cell, with the stress corrected for the finite cutoff."}, "notes": ["Ce's 4f electrons are in the valence. Functionals often place such levels poorly, and we haven't tested rVV10 on them."], "values": {"volume_Å3_per_atom": 20.89, "density_g_per_cm3": 8.42, "formation_energy_eV_per_atom": -1.078, "band_gap_eV": 0.0, "magnetic_order": "none"}, "structure": {"cell": {"a": 7.654, "b": 4.425, "c": 7.402}, "sites": [["Ce", "4c", -0.0076, 0.25, 0.232], ["Rh", "4c", 0.251, 0.25, 0.5708], ["As", "4c", 0.2785, 0.25, 0.911]], "relaxed_in": "rVV10", "starting_structure": "a measured one from the Crystallography Open Database", "before_relaxation": {"space_group": "Pnma", "cell": {"a": 7.535, "b": 4.308, "c": 7.365}, "sites": [["Ce", "4c", 0.0018, 0.25, 0.2278], ["Rh", "4c", 0.2212, 0.25, 0.5758], ["As", "4c", 0.2639, 0.25, 0.9125]]}}, "measured": ["Measured at an unlisted temperature: a = 7.535 Å, b = 4.308 Å and c = 7.365 Å (Journal of Alloys and Compounds 313, 5, 2000; COD 1521878). The relaxed volume is 4.9% larger. In the measured cell, the relaxed fractional coordinates put every atom within 0.23 Å of its measured place. One As atom's nearest Ce in the measured crystal lies at 3.05 Å, and in the relaxed one those two lie 3.23 Å apart. Either the calculation or the measurement may be at fault, since published coordinates are often much less sure than the cell."], "notes_on_the_results": {"notes": ["Relaxed CeRhAs: space group Pnma, 12 atoms in the primitive cell, 20.89 Å³ per atom, 8.42 g/cm³", "Neighbours: Ce has 6 Rh (1 at 2.90, 3 at 3.19 and 2 at 3.24 Å), 6 As at 3.11 to 3.23 Å and 2 Ce at 3.84 Å [CeAs₆ octahedron, angles 86 to 101°]. Rh has 3 As (2 at 2.52 and 1 at 2.53 Å) and 6 Ce (1 at 2.90, 3 at 3.19 and 2 at 3.24 Å). As has 3 Rh (2 at 2.52 and 1 at 2.53 Å) and 6 Ce at 3.11 to 3.23 Å.", "DFT ends in this structure both from the starting structure and from a learned potential's guess.", "Formation energy: −1.078 eV per atom, from fcc Ce (space group Fm-3m), fcc Rh (space group Fm-3m) and grey As (space group R-3m).", "Magnetism: no moments. No lower state came from starting with parallel spins. The first, coarse run had moments, which died in the relaxation.", "Band gap (rVV10): none, or under 0.05 eV, as the valence and conduction bands touch or nearly do. They are at most 0.01 eV apart, and the search goes no further. The density of states at the Fermi level, averaged over about 0.1 eV, is 0.34 per eV per atom."]}, "run_times": {"this_calculation": ["VASP, rVV10 single point, 5 runs (12 atoms): from 3.0 min (90 k-points, light settings) to 12 min (90 k-points, spin-polarised, light settings) on 16 vCPUs, summing to 42 min.", "The learned potential PET-OMat, finite-difference Hessian to precondition DFT's relaxation, 3 runs (12 atoms): 14 to 15 s each on 4 vCPUs (AMD EPYC), summing to 44 s.", "VASP, rVV10 relaxation, 3 runs (12 atoms): from 13 min (45 k-points, 9 steps) to 34 min (90 k-points, spin-polarised, 5 steps) on 16 vCPUs (AMD EPYC), summing to 67 min.", "VASP, rVV10 single point with band energies (12 atoms, 180 k-points, bands at 112 k-points): 13 min on 16 vCPUs (AMD EPYC).", "Together these used 33 vCPU-hours."]}}